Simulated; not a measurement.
{"formula": "Sr4IrO6", "space_group": "R-3c", "property": "surface energy and band edges", "of": {"face": "(0 1 -1 2)", "termination": "half a plane of Sr, with O at 0.68 Å beneath it as cut"}, "method": {"name": "r²SCAN on a slab", "program": "dft", "known_error": "Magnets with a gap are untested, and on ten faces of other crystals ionisation energies were on average 0.8 eV too low in r²SCAN and 0.4 eV off in HSE06, and up to 1.7 and 1.1 too low."}, "notes": ["The slab was started in the crystal's magnetic order, and no other was tried at the face.", "The moments are sizes, for each element's outermost atoms, however deep those lie. Each is within a sphere whose radius is about 0.4 of its atom's shortest bond, so a change in that bond at the face changes the value by that alone.", "The cut leaves half of one plane on each side, and a face that ends in a whole plane can have very different values.", "The cut breaks 26.8 Sr–O (2.45 to 2.82 Å) bonds per nm², for the two new faces together.", "The slab's atoms weren't shaken in DFT, so any distortion that orders the orbitals at the face may have been missed. In our tests with a U on six faces whose ions have a choice of orbitals, shaking lowered two surface energies, by 12 and 23%.", "The slab is bare and stoichiometric. A learned potential (PET-OMat) chose its cut and starting positions, from which r²SCAN relaxed it, with its middle held. A reconstruction may have been missed.", "The remaining notes are on the crystal's structure and ground state.", "The ground state's two gaps alone don't show whether spin–orbit coupling has inverted the bands.", "The magnetic orders were compared without spin–orbit coupling, which is strong on Ir, and can change which is lowest.", "r²SCAN can choose the wrong magnetic order, or give one to a crystal that really has none."], "caution": "Some of these results are doubtful; see the notes after them.", "values": {"surface_energy_J_per_m2": 1.27, "ionisation_energy_eV": 1.08, "electron_affinity_eV": 0.94, "gap_at_face_eV": 0.15, "tensile_surface_stress_averaged_over_directions_N_per_m": 1.0, "outer_atoms_move_out_from_slab_middle_A": {"Sr": {"least": -0.28, "greatest": 0.09}}, "moment_within_spheres_of_topmost_atoms_μB": {"Ir": 0.46}, "their_moment_within_spheres_in_the_crystal_μB": {"Ir": 0.47}}, "structure": {"cell": {"a": 9.759, "c": 11.85}, "sites": [["Sr", "6a", 0, 0, 0.25], ["Sr", "18e", 0.3659, 0, 0.25], ["Ir", "6b", 0, 0, 0], ["O", "36f", 0.0269, 0.1846, 0.4008]], "relaxed_in": "r²SCAN", "starting_structure": "a measured one from the Crystallography Open Database", "slab": {"atoms": 110, "thickness_A": 24.3, "surface_cell": {"a": 6.85, "b": 9.8, "gamma": 90.5}}}, "ground_state": {"method": "r²SCAN", "program": "dft", "energy_above_hull_meV_per_atom": 0, "magnetic_order": "ferromagnetic", "kind_of_order_is_decided_in_this_method": false}, "notes_on_the_results": {"notes": ["The ionisation energy lies outside the usual range, so it may be wrong.", "A calculation of the band edges in HSE06 failed.", "The values leave out spin–orbit coupling, which takes the crystal's gap from 0.15 to 0.12 eV, and can move both band edges. If it inverts the bands, the real face may have states that cross the gap.", "The remaining notes are on the crystal's structure and ground state.", "The magnetic order is undecided, since the lowest states are too close to rank with confidence.", "A distortion to a lower symmetry strains the crystal by up to 0.9% and shifts atoms by up to 0.04 Å, which is averaged out in the structure that is given.", "Without a U, the gap in r²SCAN of a compound with moments on an open d shell can be several times too narrow."]}, "run_times": {"this_property": ["The learned potential PET-OMat, first guess at the structure, which DFT may not use (22 atoms): 12 s on 4 vCPUs (AMD EPYC).", "The learned potential PET-OMat, screening and relaxations of candidate slabs, 4 runs: from 92 s (at most 96 atoms, 1 face) to 4.3 min (at most 96 atoms, 10 faces) on 16 vCPUs, summing to 10 min.", "r²SCAN relaxation in a fixed cell, 6 runs (spin-polarised, cell with vacuum): from 10 min (44 atoms, 16 k-points, 8 steps) to 46 min (66 atoms, 12 k-points, 12 steps) on 16 vCPUs, summing to 2.7 h.", "r²SCAN single point, 13 runs (spin-polarised): from 38 s (22 atoms, 105 k-points) to 29 min (66 atoms, 25 k-points, cell with vacuum) on 16 vCPUs, summing to 96 min.", "r²SCAN single point with band energies, 4 runs (spin-polarised): from 28 s (22 atoms, 54 k-points, bands at 1 k-point) to 44 min (66 atoms, 25 k-points, bands at 20 k-points, cell with vacuum) on 16 vCPUs (Intel Xeon), summing to 1.8 h.", "r²SCAN single point with band energies (22 atoms, 3×3×3 k-mesh, bands at 1 k-point, spin-polarised): 59 s on 4 vCPUs (AMD EPYC).", "HSE06 single point with band energies (22 atoms, 3×3×3 k-mesh, bands at 4 k-points, spin-polarised): 5.3 min on 16 vCPUs (Intel Xeon).", "HSE06 single point, unfinished, 2 runs (66 atoms, 6 k-points, spin-polarised, cell with vacuum): 5.3 to 5.5 h each on 16 vCPUs (AMD EPYC).", "HSE06 single point (44 atoms, 9 k-points, spin-polarised, cell with vacuum): 34 min on 16 vCPUs (AMD EPYC).", "Together these used 284 vCPU-hours.", "These runs were for 3 cuts of its faces together."]}}